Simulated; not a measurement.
{"formula": "MgCO3", "space_group": "R-3c", "property": "point defect", "of": {"defect": "interstitial H"}, "method": {"name": "r²SCAN supercell at one k-point, searched from several starting structures in PBEsol, corrected for its size, and set against HSE06's band edges", "program": "VASP 6.6.1, with our DFT code for the band edges and the permittivity, and pydefect 0.10.1 for the correction", "known_error": "Hydrogen's levels were 0.07 eV from measured ones on average in eight semiconductors, though in wide gaps it came out deep where a shallow state is also seen; formation energies were 0.5 eV off for Schottky and Frenkel pairs, nearly all in halides, and a like calculation of neutral oxygen vacancies was 0.8 eV off."}, "notes": ["Charges from +1 to −1 were calculated, in a supercell of 110 atoms whose images lie 10.3 Å apart. There, at one mean-value k-point, away from Γ, VASP relaxed nine defect structures with PBEsol, and then, with r²SCAN, the best at each charge that the defect held. A relaxation stops, often at its first step in the second functional, once it is predicted to gain under 4 meV more in the first or 8 meV in the second, and that gain is counted. One that runs out of steps may have up to 50 meV left. The size correction (after Kumagai and Oba) uses a static permittivity of 5.5 to 7.1 by axis.", "Only its likeliest places were calculated, so a lower one may have been missed. Only the nearest neighbours are listed, so longer bonds may be left out. HSE06 often makes so wide a gap too narrow, by a few tenths of an eV or, in the widest, by over 2 eV, so levels may lie further from one edge or both than is given, and one just inside the true gap may be missed. The edges' error also passes into the formation energies of charged states, and of those with a shallow or localised carrier.", "The remaining notes are on the crystal's structure and ground state.", "The gap in r²SCAN is typically 20 to 30% too narrow, by our tests."], "caution": "The crystal's structure or ground state is in some doubt; see the notes after the results.", "structure": {"cell": {"a": 4.636, "c": 14.949}, "sites": [["Mg", "6b", 0, 0, 0], ["C", "6a", 0, 0, 0.25], ["O", "18e", 0.277, 0, 0.25]], "relaxed_in": "r²SCAN", "starting_structure": "a measured one from the Crystallography Open Database"}, "values": {"host_band_gap_eV": 7.16, "stable_charges": [1, -1], "transition_levels": [{"charges": "+1/-1", "above_valence_band_eV": 3.9, "below_conduction_band_eV": 3.26}], "formation_energy_with_fermi_level_at_valence_band_top_eV": {"+1": -1.4, "-1": 6.41}, "formation_energy_with_fermi_level_in_mid_gap_eV": 2.18, "growth_for_these_energies": {"favours_the_defect": "most", "chemical_potentials_from_elements_at_0_K_eV": {"H": -0.71}, "in_equilibrium_with": ["H₂ gas at 1000 K and 1 bar"]}}, "ground_state": {"method": "r²SCAN", "program": "our DFT code", "energy_above_hull_meV_per_atom": 0, "magnetic_order": "none"}, "notes_on_the_results": {"notes": ["Aligned by the mean electrostatic potential, HSE06's valence-band top lies 0.94 eV below r²SCAN's, and its conduction-band bottom 0.44 eV above r²SCAN's, whose gap is 5.78 eV with the supercell's settings. Unless it is said below, a deep level stays put while those edges move, so its depth changes by that edge's shift.", "The level (+1/−1) takes more than one electron at once (negative U), and there the charge 0 lies 1.03 eV higher.", "At a charge of +1, it has 2 O at 1.11 to 1.32 Å. At a charge of −1, it has 1 C at 1.09 Å.", "With the Fermi level at the valence-band top, the formation energy is 3.54 eV at a charge of 0. By these runs that charge is never stable.", "H₂ is taken as no richer than at 1000 K and 1 bar, and all else is at 0 K. Steam and hydrogen's other gaseous compounds are counted only as solids at 0 K, so in a crystal that hydrogen reduces easily the true formation energy is higher. With the Fermi level less than 1.40 eV above the valence-band top, or less than 0.75 eV below the conduction-band bottom, its energy is below zero, so it would form until it had pushed the Fermi level back.", "The remaining notes are on the crystal's structure and ground state.", "Learned potentials relaxed some other structures of this formula and put them higher, and DFT didn't calculate them, so one may still be lower."]}, "run_times": {"this_property": ["Our DFT code, r²SCAN single point (10 atoms, 100 k-points): 6 s on 4 vCPUs (AMD EPYC).", "Our DFT code, HSE06 single point with band energies (10 atoms, 4×4×4 k-mesh, bands at 4 k-points): 15 s on 16 vCPUs (AMD EPYC).", "Our DFT code, r²SCAN single point with band energies (10 atoms, 200 k-points, bands at 4 k-points): 4 s on 4 vCPUs (AMD EPYC).", "Our DFT code, r²SCAN DFPT Γ-point phonons, permittivity and Born charges with their ground state (10 atoms, 100 k-points, further k-points of its own for the field's response): 9 s on 16 vCPUs (AMD EPYC).", "pydefect, finite-size charge corrections, 9 runs: 3 s each on 4 vCPUs (AMD EPYC), summing to 27 s.", "Its runs, timed or not, include those on the perfect crystal, and any on an element, but not those behind its hull of competing phases."]}}